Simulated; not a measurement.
{"formula": "Ba2NiN2", "space_group": "I4/mmm", "property": "lattice thermal conductivity", "of": {"temperature_K": 300}, "method": {"name": "the phonons' Boltzmann equation with three-phonon, four-phonon and isotope scattering but none by spins, and wave-like tunnelling between branches, on forces from r²SCAN", "program": "The DFT code, phono3py 4.13 and FourPhonon 1.3, with our own scripts for the force constants", "known_error": "In our test of r²SCAN near 300 K on 7 crystals with such strongly damped phonons, it was typically a factor of 1.4 from the measured value, and mostly too low. None of those was a metal or a magnet, or held hydrogen."}, "notes": ["The crystal is taken as perfectly ordered, and any mixing of its elements on one kind of site, as in a solid solution, would usually lower the conductivity, and greatly if their masses differ widely.", "The conductivity is a mean over directions, for the perfect lattice as it is at 0 K, whether or not that survives to this temperature.", "The force constants were fitted to the forces in 62 randomly displaced supercells, with Born charges found by perturbation theory with PBEsol+U, on the crystal as relaxed in that, with a U of 6.2 eV on Ni.", "The strongest bonds set the cubic forces' share, which says little of a loosely held atom.", "The carriers' medians are weighted by the heat that each mode carries, and that of the free path needn't be the product of the other two. These medians follow whichever modes still carry the heat, so more scattering can raise them.", "Branches are counted from the lowest at each wavevector.", "The phonons' mesh has 2,890 wavevectors, and a listed mode's share of the heat is that of all its equivalent wavevectors together. The modes nearest Γ also stand for the longer waves that the mesh misses, so their shares, and those of the lowest frequencies, depend on the mesh.", "Tunnelling between branches is in the conductivity, and is left out of the shares of the heat and of the medians.", "The heat capacity and the diffusivity too are the vibrations' alone.", "Wavevectors q are in the reciprocal axes of the conventional cell.", "The remaining notes are on the crystal's structure and ground state.", "r²SCAN can choose the wrong magnetic order, or give one to a crystal that really has none."], "caution": "Some of these results are doubtful; see the notes after them.", "values": {"conductivity_W_per_m_K": 3.7, "conductivity_by_axis_W_per_m_K": {"a": 3.7, "b": 3.7, "c": 3.7}, "isotopically_pure_conductivity_W_per_m_K": 3.7, "conductivity_in_100_nm_grains_W_per_m_K": 2.6, "conductivity_by_axis_within_one_100_nm_grain_W_per_m_K": {"a": 2.5, "b": 2.5, "c": 2.7}, "frequency_below_which_heat_is_carried_in_100_nm_grains_cm-1": {"50%": 64, "90%": 153}, "percent_of_heat_by_the_lowest_three_branches_in_100_nm_grains": 63, "lattice_thermal_diffusivity_mm2_per_s": 2.2, "isochoric_heat_capacity_MJ_per_m3_K": 1.69, "heat_carriers": {"median_free_path_nm": 23, "median_speed_km_per_s": 1.9, "median_lifetime_ps": 10, "percent_of_heat_capacity_that_carries_half_the_heat": 1.8}, "frequency_below_which_heat_is_carried_cm-1": {"50%": 48, "90%": 115}, "percent_of_heat_by_frequency_cm-1": {"0 to 20": 18, "20 to 40": 25, "40 to 60": 18, "60 to 80": 13, "80 to 100": 11, "100 to 120": 6, "120 to 140": 1, "140 to 160": 1, "160 to 180": 1, "180 to 200": 0, "over 200": 5}, "percent_of_heat_by_branch": {"1": 32, "2": 23, "3": 18, "4": 9, "5": 5, "6": 6, "7 to 15": 8}, "modes_that_carry_the_most_heat": [{"branch": 2, "at": "q = (1/17, 1/17, 0)", "equivalent_wavevectors": 4, "frequency_cm-1": 16, "speed_km_per_s": 2.3, "lifetime_ps": 290, "percent_of_heat": 3.6}, {"branch": 3, "at": "q = (1/17, 0, 1/5)", "equivalent_wavevectors": 8, "frequency_cm-1": 29, "speed_km_per_s": 4.2, "lifetime_ps": 36, "percent_of_heat": 3.0}, {"branch": 1, "at": "q = (1/17, 1/17, 1/5)", "equivalent_wavevectors": 8, "frequency_cm-1": 18, "speed_km_per_s": 2.2, "lifetime_ps": 140, "percent_of_heat": 3.0}, {"branch": 3, "at": "q = (1/17, 0, 0)", "equivalent_wavevectors": 4, "frequency_cm-1": 21, "speed_km_per_s": 4.2, "lifetime_ps": 57, "percent_of_heat": 2.7}, {"branch": 1, "at": "q = (1/17, 0, 0)", "equivalent_wavevectors": 4, "frequency_cm-1": 8, "speed_km_per_s": 1.7, "lifetime_ps": 360, "percent_of_heat": 2.7}, {"branch": 1, "at": "q = (1/17, 1/17, 0)", "equivalent_wavevectors": 4, "frequency_cm-1": 11, "speed_km_per_s": 1.7, "lifetime_ps": 200, "percent_of_heat": 1.3}, {"branch": 1, "at": "q = (0, 0, 1/5)", "equivalent_wavevectors": 2, "frequency_cm-1": 9, "speed_km_per_s": 1.7, "lifetime_ps": 290, "percent_of_heat": 1.3}, {"branch": 2, "at": "q = (0, 0, 1/5)", "equivalent_wavevectors": 2, "frequency_cm-1": 9, "speed_km_per_s": 1.7, "lifetime_ps": 290, "percent_of_heat": 1.3}], "heat_capacity_weighted_anharmonic_linewidth_percent_of_frequency": 4.0, "cubic_forces_at_classical_thermal_displacements_percent_of_harmonic": 21, "four_phonon_percent_of_heat_carrying_phonons_scattering": 9, "tunnelling_percent_of_conductivity": 3}, "structure": {"cell": {"a": 4.088, "c": 12.814}, "sites": [["Ba", "4e", 0, 0, 0.3541], ["Ni", "2a", 0, 0, 0], ["N", "4e", 0, 0, 0.1356]], "relaxed_in": "r²SCAN", "starting_structure": "a calculated one from the Alexandria database"}, "ground_state": {"method": "r²SCAN", "program": "dft", "energy_above_hull_meV_per_atom": 0, "magnetic_order": "antiferromagnetic", "kind_of_order_is_decided_in_this_method": false}, "notes_on_the_results": {"notes": ["The forces are those of the antiferromagnetic state that was calculated, at 0 K. Its spins then have less symmetry than the crystal, so the fit averages the force constants over their domains, and misses the harmonic forces by 1.1%. Heat that the spins carry is left out, and so is their scattering of phonons. That scattering would lower the lattice's part, above all where the spins are disordered. In our test at 300 K, MnF₂, MnO and MnTe, and NiO and Fe₂O₃ with a U, came out at 0.7 to 1.4 times their measured conductivities, but Cr₂O₃ at 3.4 times.", "The conductivity would be 17% higher without four-phonon scattering, and 1% lower in the relaxation-time approximation.", "Our own correction for the longest sound waves, which phono3py's mesh samples poorly, gives 9% of the conductivity.", "The grains' walls are taken to scatter every phonon. The conductivity in grains includes 0.13 W/(m K) of tunnelling, which was calculated again with the walls' scattering added to the modes' widths. The values by axis within one grain include tunnelling.", "Tunnelling isn't calculated again for the mean values without four-phonon scattering and with one isotope of each element, but is held at 0.13 W/(m K).", "By the fitted force constants, the lowest optical mode at Γ is 76 cm⁻¹, moving the atoms mostly perpendicular to c, with 97% of its kinetic energy on Ba; and the lowest mode of the waves that double the cell, at the zone-boundary point q = (0, 0, 1), is 38 cm⁻¹, moving the atoms mostly perpendicular to c, with 93% of its kinetic energy on Ba. Under 40 cm⁻¹ the fit can be off by tens of cm⁻¹, and can hide a weak instability. A mode can be low because its atoms are heavy, so these shares needn't show which atom is held most loosely.", "At 300 K its phonons are strongly damped. Heat then also shifts their frequencies, which is left out, and can change the value by a third or more.", "A separate calculation of its harmonic spectrum, by frozen waves, found no imaginary mode at its own wavevectors.", "The remaining notes are on the crystal's structure and ground state.", "The magnetic order is undecided, since the states that were compared may fill their orbitals differently.", "Without a U, the gap in r²SCAN of a compound with moments on an open d shell can be several times too narrow."]}, "run_times": {"this_property": ["Drawing of randomly displaced supercells: 1 s on 4 vCPUs (AMD EPYC).", "r²SCAN single point, 66 runs (spin-polarised): from 10 s (30 atoms, 8 k-points) to 45 s (50 atoms, 12 k-points) on 16 vCPUs, summing to 23 min.", "PBEsol+U single point, 2 runs (10 atoms, spin-polarised): 9 s (60 k-points) and 22 s (200 k-points) on 4 vCPUs.", "PBEsol+U relaxation (10 atoms, 108 k-points, spin-polarised, 5 steps): 11 s on 16 vCPUs (AMD EPYC).", "PBEsol+U single point with band energies, 2 runs (10 atoms, 200 k-points, spin-polarised): 12 s (bands at 24 k-points) and 15 s (bands at 88 k-points) on 16 vCPUs (AMD EPYC).", "PBEsol+U single point with band energies (10 atoms, 200 k-points, bands at 15 k-points, spin-polarised): 21 s on 4 vCPUs (Intel Xeon).", "PBEsol+U DFPT permittivity and Born charges with their ground state (10 atoms, 120 k-points, further k-points of its own for the field's response, spin-polarised): 96 s on 16 vCPUs (AMD EPYC).", "phono3py and FourPhonon, phonon Boltzmann transport with three-phonon scattering and randomly sampled four-phonon processes, after a fit of force constants to given forces (5 atoms, 2,890 three-phonon q-points): 2.8 min on 16 vCPUs (AMD EPYC).", "Together these used 7.5 vCPU-hours."]}}